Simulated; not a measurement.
{"formula": "La3CuGeSe7", "space_group": "P6_3", "property": "the band gap in the modified Becke–Johnson potential, a semilocal stand-in for a hybrid", "method": {"name": "the mBJ potential, starting from the crystal as relaxed in r²SCAN+rVV10", "program": "VASP 6.6.1", "run_in": "mBJ", "in_general": "Tran and Blaha's potential (2009) is made for gaps. It is self-consistent on the ground state's structure and magnetic order, without spin–orbit coupling. In our tests against measured gaps, it erred by 0.2 eV without bias for 29 common s–p semiconductors, where r²SCAN was 0.55 too low. mBJ averaged 0.7 too low for wide-gap insulators, 0.4 for empty d shells and 1.3 for copper(I). Open d shells can be far off. VASP gives the potential and its levels, and our own scripts find the band edges.", "caveats": ["The authors of mBJ fitted its two parameters to the measured band gaps of 23 solids, and this crystal may have been among them."]}, "structure": {"cell": {"a": 10.718, "c": 6.154}, "sites": [["La", "6c", 0.1306, 0.3562, 0], ["Cu", "2a", 0, 0, 0.0274], ["Ge", "2b", "1/3", "2/3", 0.4147], ["Se", "2b", "1/3", "2/3", 0.7924], ["Se", "6c", 0.0926, 0.2524, 0.5165], ["Se", "6c", 0.1006, 0.5797, 0.2644]], "relaxed_in": "r²SCAN+rVV10", "starting_structure": "a measured one from the Crystallography Open Database"}, "values": {"band_gap_in_mBJ_in_eV": 1.65, "excess_of_the_least_direct_gap_over_the_band_gap_in_mBJ_in_eV": 0.02}, "notes_on_the_results": {"notes": ["Band gap in mBJ, by VASP, on the structure that r²SCAN+rVV10 gave: 1.65 eV, indirect, from a point near k = (0, 0, 0.14) to a point near k = (0, 0, 0.36). At their nearest, the two edges' k-points lie 0.22 Å⁻¹ apart. The least direct gap is 1.68 eV, at a point near k = (0, 0, 0.33). Here k is in the reciprocal axes of the conventional cell.", "The potential's strength c, which follows from the cell's mean of |∇ρ|/ρ, is 1.23. Becke and Johnson's own potential has c = 1.", "Band gap in r²SCAN+rVV10 itself, by our DFT code in the ground state: 1.53 eV, indirect, from a point near k = (0, 0, 0.14) to a point near k = (0, 0, 0.35)."]}, "run_times": {"this_calculation": ["VASP, mBJ ground state and band-edge search (24 atoms, 36 k-points): 39 min on 16 vCPUs (AMD EPYC)."]}}